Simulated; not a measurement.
{"formula": "CaFeO2", "space_group": "P-42_1m", "property": "surface energy and band edges", "of": {"face": "(1 0 1)", "termination": "CaO, with Fe at 0.28 Å beneath it as cut"}, "method": {"name": "r²SCAN+U (U = 2.5 eV on Fe) on a slab", "program": "dft"}, "notes": ["The cut breaks 16.9 Ca–O (2.40 to 2.48 Å) and 5.6 Fe–O (2.00 Å) bonds per nm², for the two new faces together.", "The slab is bare and stoichiometric. A learned potential (PET-OMat) chose its cut and starting positions, from which r²SCAN+U relaxed it.", "The remaining notes are on the crystal's structure and ground state.", "In our tests on oxides, the gap in r²SCAN with a U missed measured ones by 0.5 eV on average, and was about as often too wide as too narrow.", "r²SCAN+U can choose the wrong magnetic order, or give one to a crystal that really has none."], "caution": "Some of these results are doubtful; see the notes after them.", "values": {"surface_energy_J_per_m2": null, "ionisation_energy_eV": null, "electron_affinity_eV": null}, "structure": {"cell": {"a": 5.507, "c": 3.379}, "sites": [["Ca", "2c", 0, 0.5, 0.4164], ["Fe", "2a", 0, 0, 0], ["O", "4e", 0.222, 0.722, 0.8883]], "relaxed_in": "r²SCAN+U (U = 2.5 eV on Fe)", "starting_structure": "a calculated one from the Materials Project", "slab": {"atoms": 64, "thickness_A": 11.5, "surface_cell": {"a": 5.51, "b": 12.92, "gamma": 90.0}}}, "ground_state": {"method": "r²SCAN+U", "program": "dft", "energy_above_hull_meV_per_atom": 35, "magnetic_order": "antiferromagnetic"}, "notes_on_the_results": {"notes": ["More than 3.5 Å below the face, neighbouring atoms move 0.7 Å against each other as the slab relaxes, so it may no longer be a piece of this crystal. So its figures are unreliable, and none is given as a value.", "In the slab, the orbitals that have a U started from the crystal's own filling. The free atoms were slightly shaken. Some or all of the outer Fe ions ended in another filling than the crystal's. The outer ions' other fillings weren't searched, and one may lie lower.", "The remaining notes are on the crystal's structure and ground state.", "The lowest calculated mixture of competing phases rests on the fitted energy of Fe, with which that metal's compounds are usually off by 0.1 eV for each of its atoms, and seldom by over 0.3. Alloys and other metal-rich compounds of Fe are left out in r²SCAN+U, and one of them might lower the mixture."], "on_the_method": {"known_error": "None applies, since it gives no value."}}, "run_times": {"this_property": ["The learned potential PET-OMat, first guess at the structure, which DFT may not use (16 atoms): 11 s on 4 vCPUs (Intel Xeon).", "The learned potential PET-OMat, screening and relaxations of candidate slabs, 4 runs: from 41 s (at most 96 atoms, 1 face) to 3.7 min (at most 96 atoms, 10 faces) on 16 vCPUs, summing to 7.7 min.", "r²SCAN+U relaxation in a fixed cell, 10 runs (spin-polarised): from 21 s (16 atoms, 63 k-points, 5 steps) to 4.8 min (64 atoms, 6 k-points, cell with vacuum, 11 steps) on 16 vCPUs, summing to 18 min.", "r²SCAN+U single point, 3 runs (16 atoms, spin-polarised): from 28 s (4×4×4 k-mesh) to 44 s (72 k-points) on 4 vCPUs (Intel Xeon), summing to 1.8 min.", "r²SCAN+U single point, 10 runs (spin-polarised, cell with vacuum): from 8 s (32 atoms, 9 k-points) to 2.8 min (80 atoms, 9 k-points) on 16 vCPUs, summing to 9.9 min.", "r²SCAN+U single point with band energies, 3 runs (spin-polarised, cell with vacuum): from 3.1 min (80 atoms, 9 k-points, bands at 20 k-points) to 6.2 min (96 atoms, 8 k-points, bands at 22 k-points) on 16 vCPUs, summing to 13 min.", "r²SCAN+U single point with band energies (16 atoms, 32 k-points, bands at 1 k-point, spin-polarised): 21 s on 4 vCPUs (Intel Xeon).", "HSE06 single point with band energies (16 atoms, 32 k-points, bands at 1 k-point, spin-polarised): 32 s on 16 vCPUs (AMD EPYC).", "HSE06 single point, unfinished (64 atoms, 3 k-points, spin-polarised, cell with vacuum): 6.7 h on 16 vCPUs (Intel Xeon).", "HSE06 single point, 2 runs (spin-polarised, cell with vacuum): 10 min (32 atoms, 9 k-points) and 43 min (48 atoms, 4 k-points) on 16 vCPUs (AMD EPYC).", "Together these used 134 vCPU-hours.", "These runs were for 4 cuts of its faces together."]}}